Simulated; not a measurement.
{"formula": "Ba2Pd6BSb", "space_group": "R-3m", "property": "plasma frequency and Fermi velocity", "method": {"name": "r²SCAN", "program": "The DFT code and BoltzTraP2 26.3.1", "known_error": "In our tests on 28 metals, its plasma frequencies missed the measured ones by 13% in the median and were mostly too high, most of all in the magnets Fe and FeSn, at 1.7 and 2.6 times the measured."}, "notes": ["BoltzTraP2 interpolated the bands from 280 irreducible k-points. The sums over the Fermi surface are at 300 K, without spin–orbit coupling. The plasma frequency is Drude's, unscreened. All electrons are taken to have one mean free path λ, which isn't calculated. Correlations that make electrons heavier are left out."], "values": {"plasma_frequency_eV": 2.48, "rms_fermi_velocity_1e5_m_per_s": 3.4, "resistivity_times_mean_free_path_1e-16_ohm_m2": 29.7, "lowest_plasma_frequency_eV": 2.41, "highest_plasma_frequency_eV": 2.62, "resistivity_times_mean_free_path_along_best_axis_1e-16_ohm_m2": 26.9, "resistivity_times_mean_free_path_along_worst_axis_1e-16_ohm_m2": 31.3}, "structure": {"cell": {"a": 6.083, "c": 19.319}, "sites": [["Ba", "6c", 0, 0, 0.2245], ["Pd", "18h", 0.1588, 0.8412, 0.6119], ["B", "3a", 0, 0, 0], ["Sb", "3b", 0, 0, 0.5]], "relaxed_in": "r²SCAN", "starting_structure": "a calculated one from the Alexandria database"}, "ground_state": {"method": "r²SCAN", "program": "dft", "energy_above_hull_meV_per_atom": 34, "magnetic_order": "none"}, "notes_on_the_results": {"notes": ["The plasma frequency is 2.41 eV in the ab plane and 2.62 along c, with a root mean square of 2.48. On their own k-mesh, these sums have 0.42 states per eV and atom at the Fermi level.", "The resistivity times λ is 31.3 × 10⁻¹⁶ Ω m² in the ab plane and 26.9 along c, with a harmonic mean of 29.7."]}, "run_times": {"this_property": ["r²SCAN single point with band energies (10 atoms, 245 k-points, bands at 49 k-points): 22 s on 4 vCPUs (AMD EPYC).", "r²SCAN single point with band energies, 4 runs (10 atoms, 245 k-points): from 15 s (bands at 146 k-points) to 26 s (bands at 320 k-points) on 16 vCPUs (AMD EPYC), summing to 83 s.", "BoltzTraP2, band interpolation and Boltzmann transport, 3 runs (10 atoms, 5 bands): from 3 s (49 irreducible k-points) to 3 s (280 irreducible k-points) on 4 vCPUs (AMD EPYC), summing to 9 s.", "Together these used 24 vCPU-minutes."]}}